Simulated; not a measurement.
{"formula": "KBa2Os3O12", "space_group": "R-3m", "property": "relaxed structure and formation energy", "method": {"name": "r²SCAN", "program": "dft", "known_error": "On oxides and halides in our tests, it missed measured formation enthalpies by 0.07 eV per atom and volumes by 1% on average. Its competing phases and elements may have used any of our builds. Put on one zero, their energies agreed within 0.13 meV per atom in nine of ten, but about one magnetic run in fifty ended in another state."}, "notes": ["A learned potential took the relaxation's first steps, and DFT finished it. No distortion of lower symmetry was looked for, except any that an order of spins or orbitals brings, so the crystal may be unstable against one.", "The values with spin–orbit coupling rest on a further run, with no atom moved and the spins started along c. All the others leave it out.", "The hull is built from a list of measured and predicted phases of these elements, in the same method. Most of those were relaxed by a learned potential and then loosely by DFT, which in a few left the potential's cell as it was.", "In our tests the cohesive energies of 22 transition metals missed by 0.4 eV per atom on average, and a compound carries its elements' errors in proportion.", "A label such as O1 counts that element's sites, in the structure's order.", "The formation energy is relative to bcc K, bcc Ba, hcp Os and O₂ molecules.", "Our list of phases has no other structure of this formula, so none was compared.", "Without a U, r²SCAN can turn an insulating oxide or halide with moments into a metal.", "r²SCAN can give a metal moments that are too large, or that the real one lacks, and can choose the wrong order."], "caution": "Some of these results are doubtful; see the notes after them.", "values": {"formation_energy_eV_per_atom": -1.724, "energy_above_hull_meV_per_atom": 19, "cohesive_energy_eV_per_atom": 5.25, "band_gap_eV": 0.0, "states_at_fermi_level_per_eV_per_atom": 0.1, "unenhanced_sommerfeld_coefficient_mJ_per_K2_per_mol_of_atoms": 0.24, "density_g_per_cm3": 7.01, "volume_Å3_per_atom": 14.17, "magnetic_order": "ferromagnetic", "kind_of_order_is_decided_in_this_method": false, "net_moment_μB_per_formula_unit": 1.0, "formation_energy_with_spin_orbit_eV_per_atom": -1.732, "band_gap_with_spin_orbit_eV": 0.0, "states_at_fermi_level_with_spin_orbit_per_eV_per_atom": 0.12, "dimensions_of_bonding": 3, "is_polar": false, "nearest_neighbours_Å": {"Os–O": 1.78, "Ba–O": 2.66, "K–O": 2.78}, "neighbours": {"K": "12 O (6 at 2.78 and 6 at 2.96 Å) [distorted KO₁₂ icosahedron]", "Ba": "9 O (3 at 2.66, 3 at 2.85 and 3 at 3.28 Å) [6 more O at 3.66 Å]", "Os": "6 O (2 at 1.78 and 4 at 1.97 Å) [OsO₆ octahedron, uneven bonds, angles 83 to 97°]", "O1": "1 Os at 1.78 Å, 1 Ba at 2.66 Å and 1 K at 2.78 Å", "O2": "2 Os at 1.97 Å (135° apart), 2 Ba at 2.85 and 3.28 Å and 1 K at 2.96 Å"}, "shortest_distances_of_other_pairs_Å": {"K–Os": 3.49, "Ba–Ba": 3.54, "Os–Os": 3.63}, "lowest_mixture_of_other_formulas": [{"formula": "BaOs2O6", "space_group": "P-1", "share_of_atoms": 0.333, "formation_energy_eV_per_atom": -1.703, "structure_is_by_analogy": true}, {"formula": "Ba2OsO6", "space_group": "P-3m1", "share_of_atoms": 0.333, "formation_energy_eV_per_atom": -2.123, "structure_is_from": "our own calculations"}, {"formula": "KOsO4", "space_group": "I4_1/a", "share_of_atoms": 0.333, "formation_energy_eV_per_atom": -1.404, "structure_is_by_analogy": true}], "energy_above_that_mixture_meV_per_atom": 19}, "structure": {"cell": {"a": 7.257, "c": 16.775}, "sites": [["K", "3a", 0, 0, 0], ["Ba", "6c", 0, 0, 0.3943], ["Os", "9d", 0.5, 0, 0.5], ["O", "18h", 0.1296, 0.8704, 0.7311], ["O", "18h", 0.1358, 0.8642, 0.1443]], "relaxed_in": "r²SCAN", "before_relaxation": {"source": "a calculated one from the Alexandria database", "space_group": "R-3m", "cell": {"a": 7.346, "c": 17.056}, "sites": [["K", "3a", 0, 0, 0], ["Ba", "6c", 0, 0, 0.3933], ["Os", "9d", 0.5, 0, 0.5], ["O", "18h", 0.1285, 0.8715, 0.7315], ["O", "18h", 0.1357, 0.8643, 0.1436]]}}, "notes_on_the_results": {"notes": ["The states at the Fermi level are averaged over about 0.1 eV. Its bands overlap so little that this average may be what gives it most of them, so they and the Sommerfeld coefficient are only rough.", "Through its 9 O, Ba shares a face with 1 Ba, edges with 6 Os, and corners with 3 Os. Through its 6 O, Os shares edges with 4 Ba, and corners with 2 Ba and 4 Os (Os–O–Os 135°). That count leaves out K.", "The magnetic order is undecided, since a rougher run with opposed spins, which are slight within the atomic spheres, ended near or below parallel spins and wasn't followed up.", "It has no gap, as the valence and conduction bands overlap, by at least 0.15 eV.", "With spin–orbit coupling it has no gap, as the valence and conduction bands, of both spins together, overlap by at least 0.05 eV. Without it there is none, as they overlap by at least 0.15 eV. The two overlaps come from different k-points, so a change in them needn't all be the coupling's."]}, "run_times": {"relaxation_and_ground_state": ["The learned potential PET-MAD, first guess at the structure, which DFT may not use (18 atoms): 11 s on 4 vCPUs (AMD EPYC).", "r²SCAN single point, 5 runs (18 atoms): from 11 s (80 k-points, light settings) to 31 s (50 k-points, spin-polarised) on 4 vCPUs, summing to 94 s.", "r²SCAN single point, 7 runs: from 7 s (18 atoms, 80 k-points, spin-polarised, light settings) to 31 s (36 atoms, 40 k-points, spin-polarised, light settings) on 16 vCPUs, summing to 2.0 min.", "r²SCAN relaxation, 2 runs (18 atoms): 26 s (175 k-points, spin-polarised, 7 steps) and 30 s (7×7×7 k-mesh, 6 steps) on 16 vCPUs (Intel Xeon).", "r²SCAN single point with band energies, 5 runs (18 atoms, 7×7×7 k-mesh, spin-polarised): from 22 s (bands at 15 k-points) to 57 s (bands at 115 k-points) on 16 vCPUs, summing to 2.8 min.", "r²SCAN single point with density of states (18 atoms, 80 k-points, 640-point k-mesh for the density of states, spin-polarised): 24 s on 16 vCPUs (Intel Xeon).", "r²SCAN+SOC single point with density of states (18 atoms, 80 k-points, 640-point k-mesh for the density of states): 4.0 min on 16 vCPUs (Intel Xeon).", "r²SCAN+SOC single point with band energies (18 atoms, 80 k-points, bands at 18 k-points): 49 s on 16 vCPUs (Intel Xeon).", "Together these used 3.0 vCPU-hours."]}}